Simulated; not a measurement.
{"formula": "Fe5Ir4", "space_group": "I4/mmm", "property": "electric field gradients and quadrupole couplings", "method": {"name": "r²SCAN", "program": "dft", "known_error": "These runs use the DFT code's usual PAW data, as the ground state did."}, "notes": ["The gradients are for atoms at rest. Vzz is the tensor's principal value of largest size. A coupling is the size of eQVzz/h, for the isotope's tabulated quadrupole moment Q (Stone, IAEA, INDC(NDS)-0833, 2021). A site's number counts its element's sites in the structure's order.", "Spin–orbit coupling is left out, which can move the gradients at and beside Ir. In our tests it moved some heavy elements' by next to nothing, and Bi's in Bi₂Se₃ by over half.", "The remaining notes are on the crystal's structure and ground state.", "r²SCAN puts the magnetic metals Cr, Fe and Co too low in energy beside many of their compounds, so one that has been made can seem unstable, most of all where that element is among its competing phases.", "r²SCAN can give a metal moments that are too large, or that the real one lacks, and can choose the wrong order."], "caution": "Some of these results are doubtful; see the notes after them.", "structure": {"cell": {"a": 8.178, "c": 3.552}, "sites": [["Fe", "2a", 0, 0, 0], ["Fe", "8i", 0.3333, 0, 0], ["Ir", "8h", 0.3368, 0.3368, 0]], "relaxed_in": "r²SCAN", "starting_structure": "a calculated one from the Alexandria database"}, "values": {"sites": {"Fe1": {"Vzz_1e21_V_per_m2": -4.29, "asymmetry": 0.26}, "Fe2": {"Vzz_1e21_V_per_m2": -0.96, "asymmetry": 0.41}, "Ir": {"Vzz_1e21_V_per_m2": -4.34, "asymmetry": 0.63, "Vzz_axis": "at right angles to c", "isotope": "191Ir", "quadrupole_coupling_size_MHz": 85.7, "highest_NQR_line_MHz": 45.6}}}, "ground_state": {"method": "r²SCAN", "program": "dft", "energy_above_hull_meV_per_atom": 138, "magnetic_order": "antiferromagnetic"}, "notes_on_the_results": {"notes": ["By Löwdin's projections in the DFT code, Ir's d orbitals hold 8.04 electrons, and dxy + dx²−y² − (dxz + dyz)/2 − dz² is +0.09, with z along the axis of Vzz. These counts move charge from anions to cations, so they compare only between sites with like neighbours, and to about 0.03 electron. A positive imbalance makes Vzz more positive, but uneven p orbitals, which aren't counted, often outweigh it.", "The gradient at Ir is less sure than the known error says.", "At Fe1 and Fe2, a coarser mesh of k-points may change the gradient by up to a quarter, or by 0.04 × 10²¹ V/m² where it is small.", "The gradients are those of the magnetic state, whose order, uneven filling of the orbitals or slight distortion can give a site a gradient or an asymmetry that the structure's symmetry forbids. Where it makes a site's atoms differ, the largest is given. Vzz runs from −0.96 to +0.92 at Fe2. An NQR line leaves out the hyperfine field of that order, which would split it.", "The remaining notes are on the crystal's structure and ground state.", "In its magnetic order, a distortion strains the crystal by up to 0.6% and shifts atoms by up to 0.01 Å, which is averaged out in the structure that is given."]}, "run_times": {"this_property": ["r²SCAN single point with electric field gradients (18 atoms, 792 k-points, spin-polarised): 3.3 min on 16 vCPUs (Intel Xeon).", "r²SCAN single point with electric field gradients on a coarser k-mesh as a check (18 atoms, 400 k-points, spin-polarised): 61 s on 16 vCPUs (Intel Xeon).", "r²SCAN single point (18 atoms, 400 k-points, spin-polarised): 97 s on 16 vCPUs (AMD EPYC).", "Together these used 94 vCPU-minutes."]}}